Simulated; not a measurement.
{"formula": "CsNaTe", "space_group": "P4/nmm", "property": "Seebeck coefficient against doping and temperature", "of": {"carriers": "electrons"}, "method": {"name": "Boltzmann equation at a constant relaxation time, on r²SCAN's bands with spin–orbit coupling and without rVV10", "program": "The DFT code and BoltzTraP2 26.3.1", "known_error": "In our only tests with gaps over 1 eV in r²SCAN, on three oxides and TiCoSb, whose gaps reach 2.2 eV, it fell short of all 14 measured coefficients, typically by a third. Our checks add no k-points between the lines that a note describes, so a value can occasionally be off by several times what they show, above all where many bands cross near an edge, as in a supercell."}, "notes": ["Each mass is that of one parabolic band with as many electrons and the same conductivity or Seebeck coefficient.", "The values without an axis are for grains of all orientations side by side.", "While one sign of carrier conducts, the coefficient depends on how the relaxation time changes with energy, and not on its length. The second set of values has scattering in proportion to the density of states, which in doped crystals missed measurements by more, nearly always falling short, and sometimes had the wrong sign.", "Doping only moves the Fermi level in the static crystal's bands, which is crude at 10²¹ per cm³. Phonon drag and polarons are left out, and whether the crystal can be so doped or so heated isn't calculated.", "The remaining notes are on the crystal's structure and ground state.", "The gap in r²SCAN+rVV10 is typically 20 to 30% too narrow, by our tests.", "With spin–orbit coupling a gap in r²SCAN+rVV10 is usually too narrow, so it needn't be nearer the real one than the gap without."], "caution": "Some of these results are doubtful; see the notes after them.", "structure": {"origin_choice": 2, "cell": {"a": 5.278, "c": 8.508}, "sites": [["Cs", "2c", 0.25, 0.25, 0.3449], ["Na", "2a", 0.75, 0.25, 0], ["Te", "2c", 0.25, 0.25, 0.7998]], "relaxed_in": "r²SCAN+rVV10", "starting_structure": "a calculated one from the Materials Project"}, "values": {"net_doping_per_cm3": [1e+18, 1e+19, 1e+20, 1e+21], "seebeck_coefficient_microvolt_per_K": {"300 K": [-320, -143, -63, null], "600 K": [-428, -241, -120, null], "900 K": [-513, -322, -169, null]}, "seebeck_coefficient_with_scattering_by_density_of_states_microvolt_per_K": {"300 K": [-272, -103, 19, null], "600 K": [-354, -163, -12, null], "900 K": [-411, -217, -53, null]}, "seebeck_coefficient_by_axis_microvolt_per_K": {"a": {"300 K": [-320, -141, -71, null], "600 K": [-433, -247, -130, null], "900 K": [-524, -332, -179, null]}, "c": {"300 K": [-321, -145, -43, null], "600 K": [-418, -228, -93, null], "900 K": [-490, -297, -141, null]}}, "conductivity_over_relaxation_time_1e18_per_ohm_m_s": {"300 K": [0.11, 1.1, 8.0, null], "600 K": [0.098, 0.96, 7.5, null], "900 K": [0.084, 0.82, 6.9, null]}, "conductivity_over_relaxation_time_by_axis_1e18_per_ohm_m_s": {"a": {"300 K": [0.11, 1.0, 8.5, null], "600 K": [0.098, 0.96, 8.1, null], "900 K": [0.087, 0.86, 7.6, null]}, "c": {"300 K": [0.11, 1.1, 7.1, null], "600 K": [0.098, 0.95, 6.4, null], "900 K": [0.077, 0.74, 5.6, null]}}, "fermi_level_above_the_conduction_band_bottom_eV": {"300 K": [-0.03, 0.06, 0.23, null], "600 K": [-0.12, 0.01, 0.21, null], "900 K": [-0.25, -0.06, 0.17, null]}, "conductivity_mass_in_electron_masses": {"300 K": [0.26, 0.27, 0.35, null], "600 K": [0.29, 0.29, 0.37, null], "900 K": [0.34, 0.34, 0.41, null]}, "seebeck_mass_in_electron_masses": {"300 K": [0.26, 0.26, 0.46, null], "600 K": [0.3, 0.31, 0.48, null], "900 K": [0.39, 0.4, 0.52, null]}, "highest_power_factor_over_relaxation_time_1e10_W_per_m_K2_s": {"300 K": 3.9, "600 K": 13, "900 K": 24}, "doping_at_that_power_factor_per_cm3": {"300 K": 3e+20, "600 K": 3e+20, "900 K": 3e+20}, "seebeck_coefficient_at_that_power_factor_microvolt_per_K": {"300 K": -49, "600 K": -87, "900 K": -115}, "with_a_coefficient_of_at_least_100_microvolt_per_K": {"highest_power_factor_over_relaxation_time_1e10_W_per_m_K2_s": {"300 K": 2.2, "600 K": 12}, "doping_at_that_power_factor_per_cm3": {"300 K": 1e+19, "600 K": 2e+20}, "seebeck_coefficient_at_that_power_factor_microvolt_per_K": {"300 K": -130, "600 K": -100}}, "gap_of_these_bands_eV": 2.44}, "ground_state": {"method": "r²SCAN+rVV10", "program": "dft", "energy_above_hull_meV_per_atom": 0, "magnetic_order": "none"}, "notes_on_the_results": {"notes": ["The bands have a gap of 2.44 eV, against a gap of 2.68 eV without spin–orbit coupling.", "Within 0.3 eV of their bottom, the conduction bands have minima at Γ (one valley) and at Γ (one valley, 0.20 eV higher).", "The sums count the calculated bands' states within 1.2 eV of the band edges, with BoltzTraP2's limit on the Fermi function's argument (fd._FD_XMAX) set to 60. For the second set, our script finds the mean squared velocity at each energy in bins of 0.005 meV, on up to eight randomly shifted k-meshes.", "BoltzTraP2 interpolated the bands from 164 k-points that symmetry leaves distinct, and misses further points near the edges by about 1 meV. The crystal's lattice planes lie up to 8.5 Å apart, so each k-point near a band edge was put on a line of 12 across the zone, at right angles to those planes. As a check, the sums were repeated with lines of half as many, and with a Fourier series that is smoother from one line to the next, each time with other random shifts. That changes the given tables of Seebeck coefficients and conductivities by 4% or less, with a coefficient's size taken as at least 86 μV/K and at most 500.", "A null Seebeck coefficient at one doping is where the Fermi level would lie over 0.5 eV beyond the gap, which wasn't calculated.", "The highest power factor is sought among the dopings of 10¹⁷ to 10²¹ per cm³ that give the coefficient the carriers' own sign, and leave the Fermi level within 0.5 eV of the gap. At 300 and 600 K its coefficient is under 100 μV/K in size, so the carriers' own conduction of heat would leave a poor thermoelectric.", "The remaining notes are on the crystal's structure and ground state.", "Learned potentials relaxed some other structures of this formula and put them higher, and DFT didn't calculate them, so one may still be lower."]}, "run_times": {"this_property": ["r²SCAN single point, 2 runs (6 atoms): 7 s (36 k-points) and 8 s (150 k-points) on 4 vCPUs (AMD EPYC).", "r²SCAN single point with band energies, 2 runs (6 atoms, 36 k-points): 8 s (bands at 12 k-points) and 12 s (bands at 46 k-points) on 4 vCPUs (AMD EPYC).", "r²SCAN+SOC single point with band energies, 3 runs (6 atoms, 36 k-points): from 9 s (bands at 24 k-points) to 10 s (bands at 25 k-points) on 16 vCPUs (AMD EPYC), summing to 28 s.", "r²SCAN+SOC single point with band energies (6 atoms, 36 k-points, bands at 102 k-points): 2.7 min on 4 vCPUs (Intel Xeon).", "BoltzTraP2, band interpolation and Boltzmann transport, 3 runs (6 atoms, 8 bands): from 11 s to 13 s (both of those: 164 irreducible k-points) on 4 vCPUs (AMD EPYC), summing to 35 s.", "BoltzTraP2, band interpolation and search for valleys (6 atoms, 8 bands, 68 irreducible k-points): 2 s on 4 vCPUs (AMD EPYC).", "Together these used 23 vCPU-minutes."]}}